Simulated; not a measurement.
{"formula": "TlThF5", "space_group": "P2_1/c", "property": "refractive index and optical absorption", "method": {"name": "r²SCAN by independent particles, moved to HSE06's gap, without excitons, local fields, phonons or spin–orbit coupling", "program": "dft", "known_error": "In our tests on 54 crystals with direct gaps over 1.2 eV, it missed the refractive index measured below the gap by 3% on average, while Abbe numbers were about a quarter too high, and absorption near the edge was often only half the measured."}, "notes": ["If p, d or f levels of Tl form a band edge, spin–orbit coupling mixes them, which can shrink the spread between polarisations.", "The onsets share the error of HSE06's gap. In our tests on ten halides of Tl or Pb, HSE06 without spin–orbit coupling missed the measured gap by 0.3 eV on average, either way.", "In our tests on five halides of Tl or Pb, HSE06's gap with the coupling was 0.4 to 1.0 eV narrower than the measured one.", "Coordinates of k are in the reciprocal axes of the conventional cell.", "The remaining notes are on the crystal's structure and ground state.", "Without spin–orbit coupling, the gap in r²SCAN of a halide of Tl or Pb is typically about 10% too narrow.", "With spin–orbit coupling a gap in r²SCAN is usually too narrow, so it needn't be nearer the real one than the gap without."], "caution": "Some of these results are doubtful; see the notes after them.", "structure": {"cell": {"a": 8.086, "b": 7.209, "c": 8.951, "beta": 117.8}, "sites": [["Tl", "4e", 0.0781, 0.1306, 0.3475], ["Th", "4e", 0.415, 0.6556, 0.6379], ["F", "4e", 0.1048, 0.683, 0.5025], ["F", "4e", 0.328, 0.1393, 0.2136], ["F", "4e", 0.3349, 0.0786, 0.9271], ["F", "4e", 0.342, 0.5211, 0.1413], ["F", "4e", 0.364, 0.7037, 0.8751]], "relaxed_in": "r²SCAN", "starting_structure": "a calculated one from the Materials Project"}, "values": {"refractive_index_at_long_wavelengths": 1.72, "electronic_permittivity": 2.95, "refractive_index_at_589_nm": 1.74, "refractive_index_at_589_nm_by_polarisation": {"at 18° from c": 1.74, "at 46° from a": 1.74, "along b": 1.75}, "birefringence_at_long_wavelengths": 0.014, "birefringence_at_589_nm": 0.019, "abbe_number": 43, "onset_of_direct_absorption_at_1_per_μm_eV": 5.91, "onset_above_band_gap_eV": 0.03, "onset_of_direct_absorption_at_10_per_μm_eV": 5.92, "direct_absorption_at_589_nm_per_μm": 0, "efficiency_of_an_ideal_solar_cell_0.5_μm_thick_by_direct_absorption_percent": 0.0}, "ground_state": {"method": "r²SCAN", "program": "dft", "energy_above_hull_meV_per_atom": 0, "magnetic_order": "none"}, "notes_on_the_results": {"notes": ["Every transition is moved up by 0.69 eV, which makes the least direct gap 5.91 eV, as in HSE06. The band gap in HSE06 is 5.88 eV, and without phonons nothing is absorbed between the two.", "The transition across r²SCAN's least direct gap, at a point near k = (0.5, 0.13, 0), is allowed: its Kane energy 2|p|²/m is 1.67 eV, as a mean over polarisations.", "Some polarisation reaches 1 per μm at 5.91 eV, and at 6.15 eV all of them do, a spread of 0.24 eV. The first polarisation lies along b and the last nearly perpendicular to the bc plane, 90° apart.", "Up to 13 eV, the mean ε₂, smoothed, has peaks of 2.2 at 6.1 eV and 3.8 at 8.9 eV.", "Spin–orbit coupling, which is left out, narrows the least direct gap by 0.26 eV, and may move the onsets by as much."]}, "run_times": {"this_property": ["HSE06 single point with band energies (28 atoms, 20 k-points, bands at 8 k-points): 58 s on 16 vCPUs (AMD EPYC).", "r²SCAN single point with independent-particle optics (28 atoms, 40 k-points, 142 empty bands): 25 min on 4 vCPUs (AMD EPYC).", "r²SCAN single point with independent-particle optics (28 atoms, 40 k-points, 1 k-point for the optics, 105 empty bands): 23 s on 16 vCPUs (AMD EPYC).", "Together these used 2.1 vCPU-hours."]}}